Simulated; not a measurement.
{"formula": "MgSbF6", "space_group": "R-3", "property": "refractive index and optical absorption", "method": {"name": "r²SCAN by independent particles, moved to HSE06's gap, without excitons, local fields, phonons or spin–orbit coupling", "program": "dft", "known_error": "We have no test on magnets, and in our tests on 54 other crystals with direct gaps over 1.2 eV, it missed the refractive index measured below the gap by 3% on average."}, "notes": ["The onsets share the error of HSE06's gap. We have no test on such magnets, and in our tests on 44 magnetic insulators of 3d metals HSE06 missed the measured gap by 0.7 eV on average.", "The remaining notes are on the crystal's structure and ground state.", "r²SCAN can choose the wrong magnetic order, or give one to a crystal that really has none."], "caution": "Some of these results are doubtful; see the notes after them.", "structure": {"cell": {"a": 5.231, "c": 14.037}, "sites": [["Mg", "3a", 0, 0, 0], ["Sb", "3b", 0, 0, 0.5], ["F", "18f", 0.0051, 0.3812, 0.749]], "relaxed_in": "r²SCAN", "starting_structure": "a calculated one from the Materials Project"}, "values": {"refractive_index_at_long_wavelengths": 1.71, "electronic_permittivity": 2.92, "refractive_index_at_589_nm": 0.96, "refractive_index_at_589_nm_by_polarisation": {"across c": 1.06, "along c": 0.73}, "birefringence_at_long_wavelengths": 0.144, "birefringence_at_589_nm": 0.821, "abbe_number": null, "onset_of_direct_absorption_at_1_per_μm_eV": 1.7, "onset_above_band_gap_eV": 0.41, "onset_of_direct_absorption_at_10_per_μm_eV": 1.7, "direct_absorption_at_589_nm_per_μm": 0.2, "efficiency_of_an_ideal_solar_cell_0.5_μm_thick_by_direct_absorption_percent": 8.4}, "ground_state": {"method": "r²SCAN", "program": "dft", "energy_above_hull_meV_per_atom": 132, "magnetic_order": "antiferromagnetic"}, "notes_on_the_results": {"notes": ["Every transition is moved up by 0.94 eV, which makes the least direct gap 1.70 eV, as in HSE06. The band gap in HSE06 is 1.29 eV, and without phonons nothing is absorbed between the two.", "The transition across r²SCAN's least direct gap is weak: its Kane energy 2|p|²/m is 0.27 eV, as a mean over polarisations (0.24 across c and 0.32 along c). No transition at that point up to 3.0 eV higher has a mean Kane energy of 1 eV. But absorption is strong just above that gap, so the transition across the least direct gap doesn't describe the edge.", "Up to 9 eV, the mean ε₂, smoothed by 0.1 eV, has peaks of 5.6 at 1.8 eV and 3.8 at 6.4 eV.", "Light of 589 nm lies above the direct gap, so the index there is the real part of a complex one, which we haven't tested and which can change fast with the wavelength. The mean index rises by 0.8639 from 656 to 486 nm, for an Abbe number of -0.0, which doesn't count, since the crystal absorbs at or near those wavelengths.", "Sunlight (AM1.5G) offers 36.1 mA/cm² above the band gap of 1.29 eV, of which a film 500 nm thick on a mirror, with no reflection at its front, absorbs 9.6 by direct transitions. With only the radiative loss of a perfect absorber with that gap, a film's efficiency would be 8.4%. With so indirect a gap a real film also absorbs with a phonon's help, as silicon does, and could be far more efficient. That is as uncertain as the absorption near the edge.", "The shift exceeds the gap that it corrects, so the strength of the absorption near the edge is uncertain. Where that absorption is strong, the index is uncertain too, even at long wavelengths. In a magnet one shift for all transitions is crude, and those within an ion's own shell, which colour many such crystals, are missing. If p, d or f levels of Sb form a band edge, spin–orbit coupling mixes them, which can brighten a weak or forbidden transition, though not one that parity forbids.", "The order of its spins splits polarisations that the given structure makes alike, so the spread of the onsets is unsure, and the birefringence may owe something to that order.", "The remaining notes are on the crystal's structure and ground state.", "In r²SCAN, a gap as narrow as this crystal's is often half the real one, or less.", "By the formula's charges, its Sb has a partly filled s shell, so in the real crystal those ions may split into two valences, and have no moments. In our tests the lowest forms of BaBiO₃, SrBiO₃ and BiO₂ had two Bi sites and no moments."]}, "run_times": {"this_property": ["HSE06 single point with band energies (16 atoms, 32 k-points, bands at 1 k-point, spin-polarised): 42 s on 16 vCPUs (AMD EPYC).", "r²SCAN single point with independent-particle optics (16 atoms, 400 k-points, 115 bands, k·p interpolation between the k-points, spin-polarised): 1.7 min on 16 vCPUs (AMD EPYC).", "r²SCAN single point with independent-particle optics (16 atoms, 400 k-points, 1 k-point for the optics, 21 empty bands, spin-polarised): 96 s on 16 vCPUs (AMD EPYC).", "Together these used 64 vCPU-minutes."]}}